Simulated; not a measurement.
{"formula": "K2CdFeCl6", "space_group": "P-1", "property": "refractive index and optical absorption", "method": {"name": "r²SCAN+U+rVV10 by independent particles, moved to HSE06's gap, without excitons, local fields, phonons or spin–orbit coupling", "program": "dft", "known_error": "We have no test on magnets, and in our tests on 54 other crystals with direct gaps over 1.2 eV, it missed the refractive index measured below the gap by 3% on average."}, "notes": ["In a magnet one shift for all transitions is crude, and those within an ion's own shell, which colour many such crystals, are missing.", "The onsets share the error of HSE06's gap. In our tests on 44 magnetic insulators of 3d metals, HSE06 missed the measured gap, mostly an edge of absorption, by 0.7 eV on average, and was usually too wide.", "The remaining notes are on the crystal's structure and ground state.", "In our tests on five chlorides and bromides, the gap in r²SCAN with a U was up to 1.5 eV too narrow.", "r²SCAN+U+rVV10 can choose the wrong magnetic order, or give one to a crystal that really has none.", "With a U, an order of the d orbitals can distort a crystal far more than it really does."], "structure": {"cell": {"a": 6.899, "b": 6.961, "c": 7.107, "alpha": 119.03, "beta": 118.76, "gamma": 90.39}, "sites": [["K", "2i", 0.2505, 0.7467, 0.5016], ["Cd", "1a", 0, 0, 0], ["Fe", "1e", 0.5, 0.5, 0], ["Cl", "2i", 0.1944, 0.3203, 0.9947], ["Cl", "2i", 0.2528, 0.2632, 0.5084], ["Cl", "2i", 0.3216, 0.8112, 0.0088]], "relaxed_in": "r²SCAN+U+rVV10 (U = 2.5 eV on Fe)", "starting_structure": "a calculated one from the Alexandria database"}, "values": {"refractive_index_at_long_wavelengths": 1.79, "electronic_permittivity": 3.19, "refractive_index_at_589_nm": 1.82, "refractive_index_at_589_nm_by_polarisation": {"nearly perpendicular to the ab plane": 1.82, "at 24° from b": 1.82, "at 24° from a": 1.83}, "birefringence_at_long_wavelengths": 0.011, "birefringence_at_589_nm": 0.013, "abbe_number": 30, "onset_of_direct_absorption_at_1_per_μm_eV": 4.42, "onset_above_band_gap_eV": 1.02, "onset_of_direct_absorption_at_10_per_μm_eV": 4.95, "direct_absorption_at_589_nm_per_μm": 0, "efficiency_of_an_ideal_solar_cell_0.5_μm_thick_by_direct_absorption_percent": 0.1}, "ground_state": {"method": "r²SCAN+U+rVV10", "program": "dft", "energy_above_hull_meV_per_atom": 33, "magnetic_order": "antiferromagnetic"}, "notes_on_the_results": {"notes": ["Every transition is moved up by 0.50 eV, which makes the least direct gap 3.55 eV, as in HSE06. The band gap in HSE06 is 3.40 eV, and without phonons nothing is absorbed between the two.", "The transition across r²SCAN+U+rVV10's least direct gap is forbidden or nearly so: its Kane energy 2|p|²/m is under 0.01 eV. The first transition at that point whose mean Kane energy is 1 eV or more lies 1.36 eV higher.", "Direct absorption that is under 1 per μm, but can still matter in a thick piece, begins at the least direct gap of 3.55 eV.", "The polarisations' onsets lie close together: their spread, from where one reaches 1 per μm to where all do, is 0.08 eV.", "Up to 11 eV, the mean ε₂, smoothed by 0.1 eV, has peaks of 1.9 at 5.4 eV and 4.0 at 10.3 eV.", "The remaining notes are on the crystal's structure and ground state.", "The crystal's relaxation began in space group R-3 with 10 atoms in the primitive cell, and didn't keep that symmetry."]}, "run_times": {"this_property": ["HSE06 single point with band energies (20 atoms, 18 k-points, bands at 6 k-points, spin-polarised): 2.8 min on 16 vCPUs (Intel Xeon).", "r²SCAN+U+rVV10 single point with independent-particle optics (20 atoms, 90 k-points, 45-point k-mesh for the optics, 197 bands, k·p interpolation between the k-points, spin-polarised): 2.6 min on 16 vCPUs (Intel Xeon).", "r²SCAN+U+rVV10 single point with independent-particle optics (20 atoms, 90 k-points, 1 k-point for the optics, 50 empty bands, spin-polarised): 3.2 min on 16 vCPUs (Intel Xeon).", "Together these used 2.3 vCPU-hours."]}}